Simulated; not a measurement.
{"formula": "Ba2Al2S5", "space_group": "C2/c", "property": "surface energy and band edges", "of": {"face": "(1 0 0)", "termination": "S, with S at 0.47 Å and Ba at 0.90 Å beneath it as cut"}, "method": {"name": "r²SCAN+rVV10 on a slab, with HSE06 for the band edges that are marked so", "program": "dft", "known_error": "In our tests on ten faces, ionisation energies were on average 0.4 eV off in HSE06 and 0.8 in r²SCAN, and up to 1.1 and 1.7 too low (MgO), and seven faces' affinities 0.3 and 0.4 eV off on average, and up to 0.9 and 1.2; the surface energy is untested."}, "notes": ["The band edges are the crystal's own, and leave out the face's states in the gap.", "The slab is bare and stoichiometric. A learned potential (PET-OMat) chose its cut and starting positions, from which r²SCAN+rVV10 relaxed it, with its middle held. A reconstruction may have been missed.", "The remaining notes are on the crystal's structure and ground state.", "The gap in r²SCAN+rVV10 is typically 20 to 30% too narrow, by our tests."], "values": {"surface_energy_J_per_m2": 0.52, "ionisation_energy_eV": 6.2, "electron_affinity_eV": 2.57, "ionisation_energy_hse06_eV": 6.61, "electron_affinity_hse06_eV": 2.36, "gap_at_face_eV": 3.02, "filled_surface_states_above_valence_top_eV": 0.62, "tensile_surface_stress_averaged_over_directions_N_per_m": -0.1, "outer_atoms_move_out_from_slab_middle_A": {"S": 0.01}}, "structure": {"cell": {"a": 15.099, "b": 14.774, "c": 8.605, "beta": 106.38}, "sites": [["Ba", "8f", 0.1429, 0.0748, 0.1146], ["Ba", "8f", 0.1512, 0.3659, 0.3857], ["Al", "8f", 0.0725, 0.1988, 0.6222], ["Al", "8f", 0.1069, 0.3775, 0.9125], ["S", "4e", 0, 0.5307, 0.25], ["S", "4e", 0, 0.8989, 0.25], ["S", "8f", 0.0408, 0.2803, 0.0496], ["S", "8f", 0.1315, 0.1233, 0.4579], ["S", "8f", 0.1811, 0.2916, 0.768], ["S", "8f", 0.2135, 0.4559, 0.0902]], "relaxed_in": "r²SCAN+rVV10", "starting_structure": "a guess, made by putting other elements into another crystal's structure, and relaxing or resizing it with learned potentials", "slab": {"atoms": 108, "thickness_A": 21.7, "surface_cell": {"a": 8.6, "b": 14.77, "gamma": 90.0}}}, "ground_state": {"method": "r²SCAN+rVV10", "program": "dft", "energy_above_hull_meV_per_atom": 0, "magnetic_order": "none"}, "notes_on_the_results": {"notes": ["The cut breaks 12.6 Ba–S (3.18 to 3.34 Å) bonds per nm², besides 3.1 Ba–S (3.93 Å) contacts, for the two new faces together."]}, "run_times": {"this_property": ["The learned potential PET-OMat, first guess at the structure, which DFT may not use (36 atoms): 12 s on 4 vCPUs (AMD EPYC).", "The learned potential PET-OMat, screening and relaxations of candidate slabs, 3 runs (at most 128 atoms): from 1.9 min (1 face) to 6.4 min (12 faces) on 16 vCPUs, summing to 10 min.", "r²SCAN+rVV10 relaxation in a fixed cell, 8 runs (4 k-points, cell with vacuum): from 38 s (36 atoms, 6 steps) to 99 s (108 atoms, 7 steps) on 16 vCPUs (Intel Xeon), summing to 8.4 min.", "r²SCAN+rVV10 single point, 15 runs: from 8 s (72 atoms, 2 k-points, cell with vacuum) to 93 s (108 atoms, 6 k-points, cell with vacuum) on 16 vCPUs, summing to 5.6 min.", "r²SCAN+rVV10 single point with band energies, 6 runs: from 5 s (36 atoms, 12 k-points, bands at 1 k-point) to 4.7 min (108 atoms, 6 k-points, bands at 14 k-points, cell with vacuum) on 16 vCPUs, summing to 11 min.", "HSE06 single point with band energies (36 atoms, 9 k-points, bands at 3 k-points): 38 s on 32 vCPUs (Intel Xeon).", "HSE06 single point, 4 runs (cell with vacuum): from 79 s (36 atoms, 4 k-points) to 2.0 min (72 atoms, 2 k-points) on 16 vCPUs (Intel Xeon), summing to 7.0 min.", "Together these used 12 vCPU-hours.", "These runs were for 4 cuts of its faces together."]}}